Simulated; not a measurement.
{"formula": "Si", "space_group": "Fd-3m", "property": "the elastic constants, and the bulk, shear and Young's moduli", "method": {"name": "small strains, starting from the crystal as relaxed in vdW-DF2", "program": "VASP 6.6.1", "run_in": "vdW-DF2", "as_run": ["VASP strained the relaxed crystal, in vdW-DF2."], "in_general": "The cell is strained slightly along each independent direction, its atoms are relaxed, and the elastic constants are read from the stresses, in the ground state's own method and magnetic order. The moduli are Hill's means for a dense polycrystal at 0 K. They say how a perfect crystal gives at first, and nothing of when it yields or breaks. Our DFT code, VASP or ABINIT gives the forces and stresses, and our own scripts fit the constants to them. Outside our DFT code they also relax the atoms, and they correct VASP's stress for its cutoff."}, "notes": ["VASP strained the relaxed crystal, in vdW-DF2."], "values": {"bulk_modulus_in_GPa": 78, "shear_modulus_in_GPa": 64, "Young's_modulus_in_GPa": 150}, "structure": {"origin_choice": 2, "cell": {"a": 5.537}, "sites": [["Si", "8a", 0.125, 0.125, 0.125]], "relaxed_in": "vdW-DF2", "starting_structure": "a measured one from the Crystallography Open Database"}, "notes_on_the_results": {"notes": ["Elastic constants in GPa (atoms relaxed under strains of about 1%): C₁₁ = 144, C₁₂ = 45.0, C₄₄ = 75.5.", "A polycrystal, by Hill's mean: bulk modulus 78.1 GPa, shear modulus 63.8 GPa, Young's modulus 150 GPa, Poisson's ratio 0.18."]}, "run_times": {"this_calculation": ["The learned potential PET-OMat, finite-difference Hessian to precondition DFT's relaxation, 2 runs (2 atoms): 8 to 9 s each on 4 vCPUs (AMD EPYC).", "VASP, vdW-DF2 relaxation in a fixed cell for the elastic constants, 2 runs (2 atoms, 11×11×11 k-mesh, 2 steps): 23 to 24 s each on 16 vCPUs (AMD EPYC).", "Together these used 14 vCPU-minutes."]}}